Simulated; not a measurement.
{"formula": "C14H14N12O6Zn", "space_group": "P-1", "property": "electric field gradients and quadrupole couplings", "method": {"name": "r²SCAN+rVV10", "program": "dft", "known_error": "In our tests on 74 crystals, 83 quadrupole couplings of various elements lay typically 10% from the measured ones, and within 25% four times in five, though small ones can be far off."}, "notes": ["The gradients are for atoms at rest. Vzz is the tensor's principal value of largest size. A coupling is the size of eQVzz/h, for the isotope's tabulated quadrupole moment Q (Stone, IAEA, INDC(NDS)-0833, 2021). A site's number counts its element's sites in the structure's order.", "Our tests had no ²H, and no ¹⁴N in a molecule. Where water or a CH₃, NH₃ or NH₄ group turns, a measured coupling is an average, and can be far smaller.", "The remaining notes are on the crystal's structure and ground state.", "The gap in r²SCAN+rVV10 is typically 20 to 30% too narrow, by our tests."], "caution": "Some of these results are doubtful; see the notes after them.", "structure": {"cell": {"a": 7.336, "b": 7.934, "c": 8.598, "alpha": 90.79, "beta": 95.72, "gamma": 115.65}, "sites": [["Zn", "1a", 0, 0, 0], ["C", "2i", 0.1553, 0.2563, 0.4936], ["C", "2i", 0.1636, 0.8841, 0.7275], ["C", "2i", 0.1699, 0.7959, 0.5887], ["C", "2i", 0.1616, 0.164, 0.3561], ["C", "2i", 0.1993, 0.5989, 0.1982], ["C", "2i", 0.2153, 0.7873, 0.1438], ["C", "2i", 0.3308, 0.3354, 0.6133], ["O", "2i", 0.0553, 0.7741, 0.0635], ["O", "2i", 0.3107, 0.1684, 0.0032], ["O", "2i", 0.3739, 0.9328, 0.1838], ["N", "2i", 0.0106, 0.723, 0.4793], ["N", "2i", 0.0029, 0.0973, 0.245], ["N", "2i", 0.3517, 0.4566, 0.7333], ["N", "2i", 0.3931, 0.6037, 0.2583], ["N", "2i", 0.4735, 0.5074, 0.1868], ["N", "2i", 0.491, 0.2967, 0.6158], ["H", "2i", 0.0993, 0.5625, 0.2908], ["H", "2i", 0.1335, 0.4911, 0.1021], ["H", "2i", 0.2944, 0.9428, 0.8153], ["H", "2i", 0.2948, 0.1446, 0.3349], ["H", "2i", 0.3067, 0.7837, 0.5658], ["H", "2i", 0.359, 0.2957, 1.0497], ["H", "2i", 0.3649, 0.1005, 0.0764]], "relaxed_in": "r²SCAN+rVV10", "starting_structure": "a measured one from the Crystallography Open Database"}, "values": {"sites": {"Zn": {"Vzz_1e21_V_per_m2": 2.16, "asymmetry": 0.28, "isotope": "67Zn", "quadrupole_coupling_size_MHz": 6.37, "highest_NQR_line_MHz": 1.88}, "C1": {"Vzz_1e21_V_per_m2": 2.18, "asymmetry": 0.53}, "C2": {"Vzz_1e21_V_per_m2": 3.61, "asymmetry": 0.8}, "C3": {"Vzz_1e21_V_per_m2": 3.39, "asymmetry": 0.63}, "C4": {"Vzz_1e21_V_per_m2": 3.02, "asymmetry": 0.71}, "C5": {"Vzz_1e21_V_per_m2": 4.2, "asymmetry": 0.26}, "C6": {"Vzz_1e21_V_per_m2": 3.6, "asymmetry": 0.16}, "C7": {"Vzz_1e21_V_per_m2": -1.58, "asymmetry": 0.41}, "O1": {"Vzz_1e21_V_per_m2": -10.7, "asymmetry": 0.94, "isotope": "17O", "quadrupole_coupling_size_MHz": 6.62, "highest_NQR_line_MHz": 1.77}, "O2": {"Vzz_1e21_V_per_m2": -11.5, "asymmetry": 0.86, "isotope": "17O", "quadrupole_coupling_size_MHz": 7.14, "highest_NQR_line_MHz": 1.93}, "O3": {"Vzz_1e21_V_per_m2": -12.6, "asymmetry": 0.48, "isotope": "17O", "quadrupole_coupling_size_MHz": 7.82, "highest_NQR_line_MHz": 2.25}, "N1": {"Vzz_1e21_V_per_m2": -10.7, "asymmetry": 0.44, "Vzz_axis": "at 56° to its shortest bond (to C)", "isotope": "14N", "quadrupole_coupling_size_MHz": 5.31, "highest_NQR_line_MHz": 4.57}, "N2": {"Vzz_1e21_V_per_m2": -8.49, "asymmetry": 0.45, "Vzz_axis": "at 58° to its shortest bond (to C)", "isotope": "14N", "quadrupole_coupling_size_MHz": 4.2, "highest_NQR_line_MHz": 3.62}, "N3": {"Vzz_1e21_V_per_m2": -9.54, "asymmetry": 0.22, "Vzz_axis": "at 64° to its shortest bond (to N)", "isotope": "14N", "quadrupole_coupling_size_MHz": 4.71, "highest_NQR_line_MHz": 3.8}, "N4": {"Vzz_1e21_V_per_m2": -5.46, "asymmetry": 0.82, "Vzz_axis": "at 89° to its shortest bond (to N)", "isotope": "14N", "quadrupole_coupling_size_MHz": 2.7, "highest_NQR_line_MHz": 2.57}, "N5": {"Vzz_1e21_V_per_m2": -8.4, "asymmetry": 0.71, "Vzz_axis": "at 46° to its shortest bond (to N)", "isotope": "14N", "quadrupole_coupling_size_MHz": 4.15, "highest_NQR_line_MHz": 3.85}, "N6": {"Vzz_1e21_V_per_m2": -9.13, "asymmetry": 0.49, "Vzz_axis": "at 67° to its shortest bond (to N)", "isotope": "14N", "quadrupole_coupling_size_MHz": 4.51, "highest_NQR_line_MHz": 3.94}, "H1": {"Vzz_1e21_V_per_m2": 2.57, "asymmetry": 0.09, "isotope": "2H", "quadrupole_coupling_size_MHz": 0.178, "highest_NQR_line_MHz": 0.137}, "H2": {"Vzz_1e21_V_per_m2": 2.54, "asymmetry": 0.1, "isotope": "2H", "quadrupole_coupling_size_MHz": 0.176, "highest_NQR_line_MHz": 0.136}, "H3": {"Vzz_1e21_V_per_m2": 2.75, "asymmetry": 0.07, "isotope": "2H", "quadrupole_coupling_size_MHz": 0.19, "highest_NQR_line_MHz": 0.146}, "H4": {"Vzz_1e21_V_per_m2": 2.72, "asymmetry": 0.07, "isotope": "2H", "quadrupole_coupling_size_MHz": 0.188, "highest_NQR_line_MHz": 0.144}, "H5": {"Vzz_1e21_V_per_m2": 2.72, "asymmetry": 0.07, "isotope": "2H", "quadrupole_coupling_size_MHz": 0.188, "highest_NQR_line_MHz": 0.145}, "H6": {"Vzz_1e21_V_per_m2": 3.52, "asymmetry": 0.09, "isotope": "2H", "quadrupole_coupling_size_MHz": 0.243, "highest_NQR_line_MHz": 0.188}, "H7": {"Vzz_1e21_V_per_m2": 2.84, "asymmetry": 0.14, "isotope": "2H", "quadrupole_coupling_size_MHz": 0.196, "highest_NQR_line_MHz": 0.154}}}, "ground_state": {"method": "r²SCAN+rVV10", "program": "dft", "energy_above_hull_meV_per_atom": 254, "magnetic_order": "none"}, "notes_on_the_results": {"notes": ["By Löwdin's projections, N1's p orbital along the axis of Vzz holds 1.62 electrons, and the two across it 1.11 each on average; N3's p orbital along the axis of Vzz holds 1.55 electrons, and the two across it 1.08 each on average; N6's p orbital along the axis of Vzz holds 1.54 electrons, and the two across it 1.10 each on average. These counts move charge from anions to cations, so they compare only between sites with like neighbours, and to about 0.03 electron. In our tests such counts followed large changes of a gradient, but not always those of about 10%.", "Where the asymmetry is near 1, Vzz's sign and axis say little.", "The remaining notes are on the crystal's structure and ground state.", "Its volume ends 7% smaller than in the measured structure from which it began. The calculation leaves out thermal and zero-point expansion."]}, "run_times": {"this_property": ["r²SCAN+rVV10 single point with electric field gradients (47 atoms, 100 k-points): 21 s on 16 vCPUs (AMD EPYC).", "r²SCAN+rVV10 single point (47 atoms, 100 k-points): 36 s on 16 vCPUs (AMD EPYC).", "Together these used 15 vCPU-minutes."]}}